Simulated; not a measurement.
{"formula": "Sr4SnP", "space_group": "P4/mmm", "property": "Mössbauer parameters", "of": {"nucleus": "119Sn"}, "method": {"name": "r²SCAN", "program": "dft", "known_error": "In our tests its isomer shifts missed 27 measured ones by 0.12 mm/s on average, and its splittings were typically a quarter off, and too large for tin(II)."}, "notes": ["The parameters are for atoms at rest. Velocities are for the γ ray of 23.87 keV. The splitting has the sign of eQVzz, for the excited level's tabulated quadrupole moment Q of −132 mb (Stone, IAEA, INDC(NDS)-0833, 2021).", "The hyperfine field rests on the calculated magnetic order, leaves out its orbital and dipolar parts, and isn't given as a value. At Sb in Pd₂MnSb it was 15% too large (Phys. Rev. C 13, OSTI 7362589).", "The isomer shift is against CaSnO₃ or SnO₂, from the density at the nucleus by a straight line that is fitted to the measured shifts of 27 sites. How well it ranks similar crystals hasn't been tested.", "Spin–orbit coupling is left out, which can move the gradients at and beside Sn. In our tests it moved some heavy elements' by next to nothing, and Bi's in Bi₂Se₃ by over half.", "The gradients are those of the magnetic state, whose order, uneven filling of the orbitals or slight distortion can give a site a gradient or an asymmetry that the structure's symmetry forbids."], "caution": "Some of these results are doubtful; see the notes after them.", "structure": {"cell": {"a": 5.395, "c": 7.649}, "sites": [["Sr", "4i", 0, 0.5, 0.2643], ["Sn", "1a", 0, 0, 0], ["P", "1d", 0.5, 0.5, 0.5]], "relaxed_in": "r²SCAN", "starting_structure": "a calculated one from the Alexandria database"}, "values": {"sites": {"Sn": {"isomer_shift_mm_per_s": 1.79, "quadrupole_splitting_mm_per_s": -0.09, "contact_hyperfine_field_T": null}}}, "ground_state": {"method": "r²SCAN", "program": "dft", "energy_above_hull_meV_per_atom": 59, "magnetic_order": "ferromagnetic", "kind_of_order_is_decided_in_this_method": false}, "notes_on_the_results": {"notes": ["At Sn, a coarser mesh of k-points changes the quadrupole splitting by 0.04 mm/s.", "So its gradient, in 10²¹ V/m², isn't given as a value: Vzz = +1.14 along c and η = 0.", "At Sn the calculation gives a contact hyperfine field of +3.4 T, counted as positive along the crystal's net spin moment.", "By Löwdin's projections, Sn's valence shell holds 1.30 s and 3.47 p electrons, of which the p orbital along the axis of Vzz holds 1.14 electrons, and the two across it 1.16 each on average. These counts move charge from anions to cations, so they compare only between sites with like neighbours, and to about 0.03 electron. In our tests an imbalance of under 0.2 electron followed the gradient poorly. In a few test crystals an s electron was worth about +3.6 mm/s of shift, and a p electron −0.4.", "The remaining notes are on the crystal's structure and ground state.", "The magnetic order is undecided, since the lowest states are too close to rank with confidence. DFT often gives a metal weak moments that the real one lacks, so this one's may not be real."]}, "run_times": {"this_property": ["r²SCAN single point with electric field gradients, 2 runs (6 atoms, spin-polarised): 40 s (864 k-points) and 47 s (1,792 k-points) on 16 vCPUs (AMD EPYC).", "r²SCAN single point, 2 runs (6 atoms, 392 k-points, spin-polarised): 46 to 93 s each on 4 vCPUs (AMD EPYC).", "Together these used 32 vCPU-minutes."]}}